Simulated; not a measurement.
{"formula": "Cs3AcF7", "space_group": "Cm", "property": "refractive index and optical absorption", "method": {"name": "r²SCAN by independent particles, moved to HSE06's gap, without excitons, local fields, phonons or spin–orbit coupling", "program": "dft", "known_error": "We have no test on magnets, and in our tests on 54 other crystals with direct gaps over 1.2 eV, it missed the refractive index measured below the gap by 3% on average."}, "notes": ["Spin–orbit coupling, which is left out, narrows the band gap by an estimated 0.13 eV, and may move the onsets by as much.", "The onsets share the error of HSE06's gap. We have no test on such magnets, and in our tests on 44 magnetic insulators of 3d metals HSE06 missed the measured gap by 0.7 eV on average.", "The remaining notes are on the crystal's structure and ground state.", "Where the moments lie on non-metals, the gap in r²SCAN can be far narrower than a hybrid functional's.", "With spin–orbit coupling a gap in r²SCAN is usually too narrow, so it needn't be nearer the real one than the gap without.", "r²SCAN can choose the wrong magnetic order, or give one to a crystal that really has none."], "caution": "Some of these results are doubtful; see the notes after them.", "structure": {"cell": {"a": 9.895, "b": 9.119, "c": 7.765, "beta": 125.4}, "sites": [["Cs", "2a", 0, 0, 0], ["Cs", "4b", 0.0142, 0.2766, 0.5494], ["Ac", "2a", 0.5184, 0, 0.0549], ["F", "2a", 0.3579, 0, 0.1979], ["F", "2a", 0.6709, 0, 0.9006], ["F", "2a", 0.7642, 0, 0.4416], ["F", "4b", 0.1503, 0.2722, 0.2809], ["F", "4b", 0.3669, 0.1949, 0.8082]], "relaxed_in": "r²SCAN", "starting_structure": "a calculated one from the Alexandria database"}, "values": {"refractive_index_at_long_wavelengths": 1.63, "electronic_permittivity": 2.71, "refractive_index_at_589_nm": 1.49, "refractive_index_at_589_nm_by_polarisation": {"along b": 1.44, "at 21° from a": 1.45, "at 14° from c": 1.56}, "birefringence_at_long_wavelengths": 0.464, "birefringence_at_589_nm": 0.121, "abbe_number": null, "onset_of_direct_absorption_at_1_per_μm_eV": 1.74, "onset_above_band_gap_eV": 0.08, "onset_of_direct_absorption_at_10_per_μm_eV": 1.96, "direct_absorption_at_589_nm_per_μm": 27, "efficiency_of_an_ideal_solar_cell_0.5_μm_thick_by_direct_absorption_percent": 23.4}, "ground_state": {"method": "r²SCAN", "program": "dft", "energy_above_hull_meV_per_atom": 92, "magnetic_order": "ferromagnetic", "kind_of_order_is_decided_in_this_method": false}, "notes_on_the_results": {"notes": ["Every transition is moved up by 1.19 eV, which makes the least direct gap 1.68 eV, as in HSE06. That is also its band gap, to within 0.02 eV.", "The transition across r²SCAN's least direct gap, at Γ, is forbidden or nearly so: its Kane energy 2|p|²/m is under 0.01 eV. No transition at that point up to 3.0 eV higher has a mean Kane energy of 1 eV.", "Some polarisation reaches 1 per μm at 1.71 eV, but from 4.01 to 6.32 eV none does, and only at 7.98 eV do they all. The first polarisation lies along b and the last along b, 0° apart. In between, the strongest absorption falls back to 0.00 per μm, at 4.12 eV.", "Up to 9 eV, the mean ε₂, smoothed by 0.1 eV, has peaks of 5.6 at 2.0 eV, 0.20 at 3.0 eV and 0.51 at 3.9 eV.", "Light of 589 nm lies above the direct gap, so the index there is the real part of a complex one, which we haven't tested and which can change fast with the wavelength. The mean index doesn't rise from 656 nm to 486, where it is 2.32 and 0.98, so it has no Abbe number.", "The mean indices, the absorption, its onsets and the efficiency are from n and k averaged over the three principal polarisations, whose permittivities are the eigenvalues of the complex tensor. The electronic permittivity is the mean of those eigenvalues in the static limit, and so needn't be the mean index squared. At 589 nm the three polarisations have indices of 1.44, 1.47 and 1.54, and coefficients 4πk/λ of 76, 0.83 and 5.0 per μm. The principal polarisations aren't all linear here, so their indices differ from those of linear ones, which give the birefringence. The onsets that are given for single polarisations are for linear ones, which needn't be these. Where the polarisations differ much, a real film or powder can be far from their mean, depending on its grains' size and orientation. For the first polarisation, ε₁ is negative, and a flat face would reflect 69% of the light, so the coefficient says how fast light dies away inside the crystal, and not how much of a beam is absorbed. Strong transitions at lower photon energies push at least one polarisation's ε₁ near or below zero there. Local fields and those transitions' lifetimes would move and weaken that resonance, so the values at this wavelength are only rough.", "Sunlight (AM1.5G) offers 23.5 mA/cm² above the band gap of 1.67 eV, of which a film 500 nm thick on a mirror, with no reflection at its front, absorbs 18.7. With only the radiative loss of a perfect absorber with that gap, a film's efficiency would be 23.4%. That is as uncertain as the absorption near the edge.", "At photon energies where a polarisation has a negative ε₁ and an ε₂ under 0.05, it reflects light and hardly absorbs it, so its k counts as zero in the absorption, the onsets and the efficiency.", "The shift exceeds the gap that it corrects, so the strength of the absorption near the edge is uncertain. Where that absorption is strong, the index is uncertain too, even at long wavelengths. In a magnet one shift for all transitions is crude, and those within an ion's own shell, which colour many such crystals, are missing.", "The remaining notes are on the crystal's structure and ground state.", "The crystal's relaxation moved far from the starting structure.", "The magnetic order is undecided, since the lowest states are too close to rank with confidence."]}, "run_times": {"this_property": ["HSE06 single point with band energies (11 atoms, 3×3×3 k-mesh, bands at 8 k-points, spin-polarised): 1.8 min on 16 vCPUs (Intel Xeon).", "r²SCAN single point with independent-particle optics, 2 runs (11 atoms, 128 k-points, spin-polarised): 57 s (1 k-point for the optics, 27 empty bands) and 11 min (64 empty bands, k·p interpolation between the k-points) on 16 vCPUs (Intel Xeon).", "Together these used 3.5 vCPU-hours."]}}